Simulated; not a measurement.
{"title": "NF₃ breaking its N–F bond, on bare Cu(100)", "sort": "an etchant's dissociation", "process": "chemical etching, by neutral molecules or atoms in a vacuum, with no ions, light or solvent", "equation": "the surface + NF₃(g) → F (on 2 Cu) + NF₂ (on 3 Cu)", "notation": "A star marks an atom that is bound to the rest of the solid, a dot a dangling bond, and (g) one molecule or atom in the gas.", "surface": "bare Cu(100).", "molecules": ["NF₃, nitrogen trifluoride"], "series": [{"series": "A molecule breaks one of its bonds on a bare surface (the surface: bare Cu(100))", "what_changes": "the etchant", "here": "NF₃"}, {"series": "A molecule breaks one of its bonds on a bare surface (the etchant: NF₃)", "what_changes": "the surface and its site", "here": "bare Cu(100)"}], "method": {"slab": "The slab was cut from the bulk crystal, with 4 atomic layers. The lowest 2 are held at the bulk's places. For this record DFT relaxed all but the 32 held atoms of the slab's 64 (Cu₆₄), in a periodic cell of 10.07 by 10.07 Å at 90° (1.01 nm²) that is 20 Å high.", "dft": "Plane-wave PAW DFT, with a cutoff of 570 eV (around which the plane waves fade out), a 4×4 mesh of k-points shifted from Γ by 0.5 and 0.5 of a step, Gaussian smearing of 0.2 eV and a dipole correction. Each gas is one molecule in a box, at the same cutoff. Structures were converged on r²SCAN+rVV10's own forces, to 0.03 eV/Å unless a doubt says otherwise, by our optimiser, in which a learned potential only chooses the next point. Each energy is then a single point with a search for lower electronic states, magnetic ones included. The values in rev-vdW-DF2 and RPBE are such single points on r²SCAN+rVV10's structures, and not those methods' own minima or saddles. RPBE has no dispersion term, so can put a state that dispersion binds, as it does a large adsorbed molecule, far too high.", "search": "Paths were searched with the potential PET-MAD (PET-MAD-S 1.6, learned from r²SCAN without spin), with D3(BJ) added. From 3 choices of reacting atoms it relaxed 94 poses with the bonds half made, tried to climb from 16 of them to saddles, and drove the bonds from 10 other starts, and found 9 paths, repeats included. The choices were of these sorts: with only F drawn to Cu; with F drawn to Cu and N to Cu. 3 of the lowest paths were then tried in DFT. The record gives one that runs downhill from the gas if there is one, and otherwise the lowest, preferring those without side reactions. Each saddle has a negative curvature in DFT, and was followed down on both sides. A lower path, or another reaction altogether, may exist. Any barrier between the gas and the path's start wasn't searched for in DFT. Beside those counts, a second search from 32 new starts, with another learned potential, offered DFT no further path. The lowest product was sought from poses of the whole gas, and then by 608 relaxations in another learned potential, with the fragments set down at random sites or as in like cases' products. DFT relaxed 3 of the forms that those searches gave. The times that are listed leave out those searches' runs on the potentials.", "zero_point_terms": "They are harmonic, from the vibrations of 6 atoms at and around the reacting bonds, with all the others held.", "warnings": "The optimiser's points go through the program's interface for dynamics, which can warn of a trajectory's energy whenever the search jumps to an unrelated structure. A real change of electronic state at a given structure shows against its single point, and is then listed as a doubt."}, "known_errors": ["This sort of step hasn't been checked against measurements. Where 17 saddles from the same search were set against experiments, mostly for small molecules on silicon and metals, r²SCAN+rVV10's energy from the gas was off by 0.38 eV on average (70% of their mean size), and too low in 16. In a related check of 14 measured bonds of H, O, Cl and I atoms to metals, r²SCAN+rVV10 overbound by a mean 12% (28% in the four with a halogen), where RPBE erred by 5%.", "In a random 44 steps with a whole barrier, a harder search from another seed moved that by a mean 0.04 eV (3%), and lowered no highest saddle by over 0.05 eV, but in two it found only a barrier 0.3 or 0.5 eV (5 or 48%) higher. Of eight with a partial or stray path, it lowered one by 1.05 eV (75% of those barriers' mean). Of 11 with no barrier, it gave a saddle in one. ", "Energies are electronic ones, extrapolated to no smearing, with no zero-point, thermal or entropy terms and no spin–orbit coupling. They hold for this slab and coverage, and the slab's size wasn't varied for this case."], "reacting_bonds": {"mechanism_searched": "One N–F bond parts. The halves were drawn towards open atoms of the surface, but are free to end anywhere, or to part further.", "site_and_mechanism": "with F drawn to Cu and N to Cu", "bonds_to_break": ["F66–N65"], "pairs_that_the_search_drew_together": ["Cu49–F66", "Cu54–N65"]}, "outcome": "One saddle was found on the path. The lowest product found with no other bond of the gas parted is F (on 3 Cu) + NF₂ (on 2 Cu). At another site the product's fragments didn't hold, but parted further as DFT relaxed them, for a reaction energy of -5.70 eV in r²SCAN+rVV10.", "values": [{"quantity": "barrier", "definition": "The energy of the saddle less that of the path's start.", "eV": {"r²SCAN+rVV10": 0.15, "rev-vdW-DF2": 0.13, "RPBE": 0.25}, "agreement": "The slab's 2 methods with dispersion span 0.02 eV, or 13% of r²SCAN+rVV10's value.", "zero_point_term_to_add_eV": {"r²SCAN+rVV10": -0.05}}, {"quantity": "saddle's energy from the gas", "definition": "The energy of the saddle less that of the reactants apart. It's negative where the saddle lies below the gas's level.", "eV": {"r²SCAN+rVV10": -0.13, "rev-vdW-DF2": 0.02, "RPBE": 0.61}, "agreement": "The slab's 2 methods with dispersion lie on both sides of zero, and span 0.15 eV, or 115% of r²SCAN+rVV10's value. RPBE, without dispersion, has the opposite sign to r²SCAN+rVV10.", "zero_point_term_to_add_eV": {"r²SCAN+rVV10": -0.04}}, {"quantity": "reverse barrier", "definition": "The energy of the saddle less that of the path's end.", "eV": {"r²SCAN+rVV10": 2.5, "rev-vdW-DF2": 2.07, "RPBE": 1.87}, "agreement": "The slab's 2 methods with dispersion span 0.43 eV, or 17% of r²SCAN+rVV10's value.", "zero_point_term_to_add_eV": {"r²SCAN+rVV10": 0.01}}, {"quantity": "largest rise", "definition": "Each method's own largest rise from one state to a later one, between the reactants and the products, among the states that it calculated. In r²SCAN+rVV10 it's from the path's start to the saddle.", "eV": {"r²SCAN+rVV10": 0.15, "rev-vdW-DF2": 0.13, "RPBE": 0.61}, "agreement": "The slab's 2 methods with dispersion span 0.02 eV, or 13% of r²SCAN+rVV10's value.", "zero_point_term_to_add_eV": {"r²SCAN+rVV10": -0.05}}, {"quantity": "adsorption energy", "definition": "The energy of the path's start less that of the reactants apart. It's negative where the gas binds, before it reacts. Only places near the reacting sites were searched.", "eV": {"r²SCAN+rVV10": -0.28, "rev-vdW-DF2": -0.11, "RPBE": 0.36}, "agreement": "The slab's 2 methods with dispersion agree on the sign, and span 0.17 eV, or 61% of r²SCAN+rVV10's value. RPBE, without dispersion, has the opposite sign to r²SCAN+rVV10.", "zero_point_term_to_add_eV": {"r²SCAN+rVV10": 0.01}}, {"quantity": "reaction energy", "definition": "The energy of the path's end less that of the reactants apart. It's negative where the step releases energy. The product is the minimum in which this path ends, and may not be the lowest.", "eV": {"r²SCAN+rVV10": -2.63, "rev-vdW-DF2": -2.05, "RPBE": -1.26}, "agreement": "The slab's 2 methods with dispersion agree on the sign, and span 0.58 eV, or 22% of r²SCAN+rVV10's value. RPBE, without dispersion, has the same sign as r²SCAN+rVV10.", "zero_point_term_to_add_eV": {"r²SCAN+rVV10": -0.05}}, {"quantity": "reaction energy to the lowest product found", "definition": "The energy of the same bond's splitting, to the lowest product of a separate search over sites and conformers, which a learned potential proposed and DFT relaxed. No path to that product was calculated. This case's series take this value. In it N65 is bonded to F67, F68, Cu50 and Cu62; F66 is bonded to Cu53, Cu56 and Cu49.", "eV": {"r²SCAN+rVV10": -3.07, "rev-vdW-DF2": -2.49, "RPBE": -1.67}, "agreement": "The slab's 2 methods with dispersion agree on the sign, and span 0.58 eV, or 19% of r²SCAN+rVV10's value. RPBE, without dispersion, has the same sign as r²SCAN+rVV10."}], "rate_constants": {"about": "log₁₀ of rates in s⁻¹ over one saddle at one site, by harmonic transition-state theory. Each takes its method's energies, and r²SCAN+rVV10's quantum vibrations of the atoms that the zero-point terms cover, with those under 50 cm⁻¹ raised to that. The spread is that of the methods with dispersion. It isn't the whole error, since tunnelling, other paths, anharmonic motion and the other atoms' entropy are left out. None is given where a barrier is too low for the theory, or from a molecule that the method binds by under 3kT. They haven't been checked against measurements, and aren't rates of growth or etching.", "tables": [{"of": "From the gas over the saddle. It's for a free site and an ideal gas at 1 Torr, and holds while adsorbed molecules mostly desorb again. None is given where they would mostly fill the site.", "rates": [{"celsius": 25, "log10_per_second": {"r²SCAN+rVV10": 4.4, "rev-vdW-DF2": 1.8, "RPBE": -8.1}, "spread_in_decades": 2.6}, {"celsius": 250, "log10_per_second": {"r²SCAN+rVV10": 3.6, "rev-vdW-DF2": 2.2, "RPBE": -3.5}, "spread_in_decades": 1.4}, {"celsius": 600, "log10_per_second": {"r²SCAN+rVV10": 3.5, "rev-vdW-DF2": 2.6, "RPBE": -0.8}, "spread_in_decades": 0.9}]}, {"of": "From the path's start over the saddle. The molecule can desorb instead, so this doesn't rank gases by how readily they react.", "rates": [{"celsius": 25, "log10_per_second": {"r²SCAN+rVV10": 10.8, "rev-vdW-DF2": 11.1, "RPBE": null}, "spread_in_decades": 0.3}, {"celsius": 250, "log10_per_second": {"r²SCAN+rVV10": 11.7, "rev-vdW-DF2": null, "RPBE": null}}, {"celsius": 600, "log10_per_second": {"r²SCAN+rVV10": 12.2, "rev-vdW-DF2": null, "RPBE": null}}]}, {"of": "Backwards from the path's end over the saddle.", "rates": [{"celsius": 25, "log10_per_second": {"r²SCAN+rVV10": -29.5, "rev-vdW-DF2": -22.3, "RPBE": -18.9}, "spread_in_decades": 7.2}, {"celsius": 250, "log10_per_second": {"r²SCAN+rVV10": -11.2, "rev-vdW-DF2": -7.2, "RPBE": -5.2}, "spread_in_decades": 4.0}, {"celsius": 600, "log10_per_second": {"r²SCAN+rVV10": -1.6, "rev-vdW-DF2": 0.9, "RPBE": 2.1}, "spread_in_decades": 2.5}]}]}, "states": {"about": "All of these are r²SCAN+rVV10's, unless a key names another method. An atom's number is its place in the cell, and a bonded neighbour is any atom within about 1.3 times the sum of the covalent radii, which at a saddle can be a mere contact. Energies count from the surface before the step, with any arriving gas far away. An imaginary wavenumber is from DFT's curvature along a direction that the optimiser's model gave, so its size is a lower limit. Where a molecule has no bound empty level, its LUMO is a state of its box. A d band's centre is taken from 10 eV below the Fermi level to 5 eV above. The dipole is the whole cell's, and is positive where its positive end is on top.", "in_order": [{"state": "the surface before the step", "is": "a minimum", "bonded_neighbours_Å": {"Cu49": "8 Cu at 2.49 to 2.52", "Cu54": "8 Cu at 2.49 to 2.52"}, "bader_charges_e": {"Cu49": -0.02, "Cu54": -0.02}, "work_function_eV": 4.66, "d_band_centres_from_the_fermi_level_eV": {"Cu49": -2.52, "Cu54": -2.52}, "dipole_e_Å": 0.01}, {"state": "the arriving gas", "is": "a molecule of NF₃", "lengths_Å": {"F66–N65": 1.38}, "bonded_neighbours_Å": {"N65": "F67 1.38, F68 1.38, F66 1.38", "F66": "N65 1.38"}, "bader_charges_e": {"N65": 0.88, "F66": -0.29}, "homo_lumo_gap_eV": {"r²SCAN+rVV10": 8.08}}, {"state": "the path's start", "is": "a minimum", "energy_eV": -0.28, "lengths_Å": {"F66–N65": 1.38, "Cu49–F66": 4.07, "Cu54–N65": 2.28}, "bonded_neighbours_Å": {"Cu49": "8 Cu at 2.48 to 2.52", "Cu54": "N65 2.28, 8 Cu at 2.53 to 2.54", "N65": "F68 1.38, F67 1.38, F66 1.38, Cu54 2.28", "F66": "N65 1.38"}, "bader_charges_e": {"Cu49": -0.03, "Cu54": 0.1, "N65": 0.8, "F66": -0.29, "sum over the atoms from the gas": -0.06}, "work_function_eV": 4.43, "dipole_e_Å": 0.13}, {"state": "the saddle", "is": "a saddle", "energy_eV": -0.13, "lengths_Å": {"F66–N65": 1.57, "Cu49–F66": 3.55, "Cu54–N65": 2.05}, "imaginary_wavenumber_per_cm": 449, "bonded_neighbours_Å": {"Cu49": "8 Cu at 2.47 to 2.54", "Cu54": "N65 2.05, 8 Cu at 2.50 to 2.61", "N65": "F67 1.36, F68 1.36, F66 1.57, Cu54 2.05", "F66": "N65 1.57"}, "bader_charges_e": {"Cu49": -0.02, "Cu54": 0.13, "N65": 0.69, "F66": -0.37, "sum over the atoms from the gas": -0.23}, "work_function_eV": 4.55, "dipole_e_Å": 0.06}, {"state": "the path's end", "is": "a minimum", "energy_eV": -2.63, "lengths_Å": {"F66–N65": 4.18, "Cu49–F66": 3.25, "Cu54–N65": 1.94}, "bonded_neighbours_Å": {"Cu49": "8 Cu at 2.46 to 2.55", "Cu54": "N65 1.94, 8 Cu at 2.48 to 2.60", "N65": "F67 1.47, F68 1.48, Cu54 1.94", "F66": "Cu50 1.94, Cu62 1.94"}, "bader_charges_e": {"Cu49": 0.01, "Cu54": 0.2, "N65": 0.15, "F66": -0.71, "sum over the atoms from the gas": -1.37}, "work_function_eV": 5.29, "dipole_e_Å": -0.38, "other_bonds_since_the_reactants": "Cu50–F66, Cu55–F68, Cu58–F67 and Cu62–F66 formed"}]}, "structures": {"about": "Positions in Å of the reacting groups and the atoms that hold them, with the vacuum along +z. The minima and saddles are r²SCAN+rVV10's. The slab is periodic in its plane, so two bonded atoms may be printed a cell apart.", "the path's start": "Cu49 5.04 5.03 11.31; Cu50 5.01 7.55 11.30; Cu54 7.55 7.55 11.39; Cu55 7.55 10.09 11.30; Cu58 10.09 7.55 11.30; Cu62 2.52 7.55 11.31; N65 7.51 7.55 13.68; F66 6.26 7.55 14.26; F67 8.12 6.48 14.30; F68 8.12 8.62 14.30", "the saddle": "Cu49 5.03 5.02 11.30; Cu50 4.99 7.55 11.35; Cu54 7.60 7.55 11.41; Cu55 7.56 10.10 11.29; Cu58 10.10 7.55 11.31; Cu62 2.50 7.55 11.31; N65 7.20 7.55 13.43; F66 5.66 7.55 13.70; F67 7.59 6.49 14.19; F68 7.59 8.62 14.19", "the path's end": "Cu49 5.05 5.00 11.29; Cu50 5.06 7.55 11.39; Cu54 7.54 7.51 11.40; Cu55 7.55 10.11 11.36; Cu58 10.08 7.54 11.34; Cu62 2.46 7.55 11.40; N65 7.91 7.90 13.27; F66 3.76 7.56 12.83; F67 9.36 7.79 13.44; F68 7.77 9.36 13.42"}, "run_times": ["search for the step's paths with the learned potential PET-MAD and D3(BJ) (68 atoms): 2,347 s on 16 vCPUs (AMD EPYC).", "starts for a second search with the learned potential PET-MAD and D3(BJ) (68 atoms): 315 s on 8 vCPUs (AMD EPYC).", "searches for saddles and their ends with a learned potential, and not DFT (68 atoms): 45 s on one shared H100.", "r²SCAN+rVV10 relaxation, with the learned potential PET-MAD choosing the steps, 5 runs (64 to 68 atoms): 107 to 1,913 s each on 16 vCPUs (AMD EPYC, AMD EPYC 9755, Intel Xeon).", "r²SCAN+rVV10 single point, with a search for lower electronic states, 8 runs (64 to 68 atoms): 417 to 980 s each on 16 vCPUs (AMD EPYC, AMD EPYC 9755, Intel Xeon).", "r²SCAN+rVV10 relaxation of a molecule in the DFT code, with the learned potential PET-MAD choosing the steps (4 atoms): 17 s on 8 vCPUs (AMD EPYC).", "r²SCAN+rVV10 single point of a molecule in the DFT code, with a search for lower electronic states (4 atoms): 14 s on 8 vCPUs (AMD EPYC).", "r²SCAN+rVV10 search for saddles and their ends in the DFT code, with the learned potential PET-MAD choosing the steps (68 atoms): 6,419 s on 16 vCPUs (Intel Xeon).", "rev-vdW-DF2 single point, with a search for lower electronic states, 2 runs (64 to 68 atoms): 225 to 430 s each on 16 vCPUs (AMD EPYC, Intel Xeon 6975P-C).", "RPBE single point, with a search for lower electronic states, 2 runs (64 to 68 atoms): 491 to 707 s each on 16 vCPUs (Intel Xeon, Intel Xeon 6975P-C).", "rev-vdW-DF2 single point of a molecule in the DFT code, with a search for lower electronic states (4 atoms): 11 s on 8 vCPUs (AMD EPYC).", "RPBE single point of a molecule in the DFT code, with a search for lower electronic states (4 atoms): 6 s on 8 vCPUs (AMD EPYC).", "rev-vdW-DF2 single points on 3 structures in the DFT code, with a search for lower electronic states (68 atoms): 1,363 s on 16 vCPUs (Intel Xeon).", "RPBE single points on 3 structures in the DFT code, with a search for lower electronic states (68 atoms): 1,041 s on 16 vCPUs (Intel Xeon).", "r²SCAN+rVV10 force constants by finite differences in the DFT code, 4 runs (64 to 68 atoms): 735 to 2,146 s each on 16 vCPUs (AMD EPYC, Intel Xeon).", "r²SCAN+rVV10 force constants by finite differences in the DFT code (4 atoms): 47 s on 8 vCPUs (AMD EPYC)."]}